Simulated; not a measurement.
{"formula": "ScZr5Al6", "space_group": "Immm", "property": "optical response and colour of a metal", "method": {"name": "r²SCAN", "program": "dft", "known_error": "In our tests on 21 metals, its reflectance near 633 nm missed the measured one by 4 percentage points in the median, but by 19 to 28 in copper, TiN and AuAl₂, and in an earlier test by 38 in VN."}, "notes": ["The spectrum is that of independent particles, without local fields or spin–orbit coupling. The free electrons' damping isn't calculated, but taken as 0.1 eV. The transitions between bands are smeared by 0.1 eV, and their lifetimes, which would smooth peaks and dips, are left out.", "A reflectance is a flat surface's at normal incidence, and the colour is that of its mirror reflection in daylight. They and ε are means over polarisations. The film is free-standing and has that mean ε, and the sunlight is AM1.5G. The sphere is far smaller than the wavelength, and a value for a range is a mean over photon energy.", "The lowest plasmon is taken as the first energy at which ε₁ rises through zero with an ε₂ under 2, or under 5 if that zero is sharp. The strongest peak of energy loss can lie far higher. Over 8 eV ε₁ often grazes zero, so the plasmon can be many eV wide, and another zero could have counted. Its energy hasn't been tested against measurement."], "structure": {"cell": {"a": 4.295, "b": 8.331, "c": 12.888}, "sites": [["Sc", "2a", 0, 0, 0], ["Zr", "2d", 0.5, 0, 0.5], ["Zr", "4i", 0, 0, 0.3343], ["Zr", "4j", 0.5, 0, 0.1659], ["Al", "4h", 0, 0.2494, 0.5], ["Al", "8l", 0, 0.2504, 0.1677]], "relaxed_in": "r²SCAN", "starting_structure": "a calculated one from the Alexandria database"}, "values": {"unscreened_plasma_energy_of_free_electrons_eV": 4.03, "least_unscreened_plasma_energy_over_polarisations_eV": 3.66, "polarisation_of_plasmon_and_onset": "along a", "lowest_plasmon_eV": 16.03, "interband_onset_eV": null, "reflectance_percent": {"450 nm": 48, "550 nm": 49, "633 nm": 51, "650 nm": 51}, "permittivity_at_633_nm": {"ε1": 0.81, "ε2": 17}, "interband_ε2": {"0.5 eV": 67, "0.75 eV": 39, "1 eV": 23, "1.25 eV": 18, "1.5 eV": 18, "2 eV": 17, "3 eV": 14, "5 eV": 9.8}, "colour_CIELAB": {"L*": 75, "a*": 1, "b*": 1, "C*": 2}, "sunlight_absorbed_by_an_opaque_piece_percent": 44, "daylight_through_a_10_nm_film_percent": 27, "width_of_hyperbolic_range_eV": 0.0, "absorption_of_a_small_sphere_in_water_um2_per_um3": {"400 to 700 nm": 15, "700 to 1350 nm": 6.8}, "mean_interband_ε2_from_800_to_2500_nm": 29}, "ground_state": {"method": "r²SCAN", "program": "dft", "energy_above_hull_meV_per_atom": 59, "magnetic_order": "none"}, "notes_on_the_results": {"notes": ["The free electrons' plasma energy is 4.03 eV (4.4 along a, 4.0 along b and 3.7 along c). The plasmon is given for light polarised along a, where the crystal conducts best. That polarisation's ε₁ first rises through zero at 1.49 eV, but with an ε₂ of 18 that is too damped to count as a plasmon. The lowest zero that is sharp, or has little loss, is the plasmon at 16.03 eV.", "For light polarised along a, the ε₂ of the transitions between bands is already over 1 at 0.3 eV, the lowest energy that is looked at, so no onset is given. A clear window, in which it stays under 1 just above the plasmon, is looked for only where the plasmon lies under 5 eV.", "The absorption of a small sphere of it in water has no strong, clear peak between 0.5 and 5 eV, but rises to 50 μm² per μm³ by 5 eV. The sphere's plasmon needs ε₁ near −3.5 and a small ε₂.", "From 2.59 eV to 3.75 eV, ε₁ is negative for one polarisation and positive for another, and that is the widest of several such stretches. But to count as hyperbolic it has to be larger in size than ε₂ in both, and no such range is 0.05 eV wide. Within that stretch it comes nearest at 3.00 eV, where ε is 2.2 + 15i along a, −1.2 + 13i along b and 1.5 + 15i along c."]}, "run_times": {"this_property": ["r²SCAN single point with independent-particle optics (12 atoms, 288 k-points, 144-point k-mesh for the optics, 144 bands, k·p interpolation between the k-points): 2.1 min on 4 vCPUs (AMD EPYC)."]}}